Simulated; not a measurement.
{"formula": "Co3Ir2", "space_group": "C2/m", "property": "Bader charges", "method": {"name": "r²SCAN, with Bader's analysis of the density", "program": "our DFT code", "known_error": "In our tests on over 100 crystals, our DFT code's and VASP's mean charges of an element differed by 0.01 e in the median, and by about 0.3 e at most, in perchlorates, where our DFT code's match a calculation with all the electrons."}, "notes": ["A Bader charge is not an oxidation state: in a salt it's usually smaller, and in an alloy it also counts how the atoms share the space.", "Our own script averages the atoms' charges, and gives any maximum of the density on a bond between two like atoms of a non-metal or metalloid to those atoms.", "Electrons between the atoms, as in an electride, count as an atom's unless the density has a maximum there.", "The values leave out spin–orbit coupling.", "The remaining notes are on the crystal's structure and ground state.", "r²SCAN puts the magnetic metals Cr, Fe and Co too low in energy beside many of their compounds, so one that has been made can seem unstable, most of all where that element is among its competing phases.", "r²SCAN can give a metal moments that are too large, or that the real one lacks, and can choose the wrong order."], "structure": {"cell": {"a": 8.218, "b": 3.664, "c": 5.811, "beta": 134.43}, "sites": [["Co", "2a", 0, 0, 0], ["Co", "4i", 0.2032, 0, 0.5991], ["Ir", "4i", 0.4037, 0, 0.2041]], "relaxed_in": "r²SCAN", "starting_structure": "a calculated one from the Alexandria database"}, "values": {"mean_charges_e": {"Co": 0.37, "Ir": -0.55}, "mean_basin_volumes_Å3": {"Co": 10.1, "Ir": 16.2}}, "ground_state": {"method": "r²SCAN", "program": "our DFT code", "energy_above_hull_meV_per_atom": 68, "magnetic_order": "ferromagnetic"}, "run_times": {"this_property": ["Our DFT code, r²SCAN single point with Bader charges (5 atoms, 1,568 k-points, spin-polarised): 50 s on 16 vCPUs (AMD EPYC)."]}}